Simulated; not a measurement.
{"formula": "TaSeO5", "space_group": "P1", "property": "spontaneous polarisation and its reversal", "method": {"name": "r²SCAN, by the Berry phase along a path from a relaxed non-polar structure, at 0 K", "program": "The DFT code, with our own scripts for that structure, the path, the branch and the barrier", "known_error": "No measurement tests this route's polarisation, but those of 22 ferroelectric phases were typically 28% from the measured ones in our tests."}, "notes": ["The polarisation by this route is the change from the reference, a non-polar structure halfway to the reversed crystal, on the one branch that the Berry phase follows over 7 points of a path from there to the crystal, which are interpolated and not relaxed. It is the charge that this route carries, and one that moves other atoms, or turns whole molecules, can give another size or the opposite sign.", "The components add as vectors along the cell's oblique axes, and so aren't projections.", "The reference was relaxed with its symmetry held, and is given with its own axes, origin and order of sites.", "The shifts of the crystal's sites run from the reference to the crystal, and are measured from the mean of the O atoms.", "The ideal field comes from the path's steepest slope of the energy against the polarisation, with the whole crystal turning over at once. Real crystals switch at far lower fields, by moving the walls between domains, if they don't break down first.", "The search went on to far references, which take a large shear, or a shift of over 1.2 Å for some atom or 0.56 Å as a root mean square.", "Of two far references that were found, DFT was given only the one that a learned potential, PET-OMat, chose after relaxing each itself. No value here is the potential's.", "References were sought only in the crystal's primitive cell. An antipolar order that needs a larger cell wasn't tried, and could lie far lower, even below the crystal.", "The values leave out spin–orbit coupling.", "The remaining notes are on the crystal's structure and ground state.", "In a wide-gap oxide of Ti, V, Nb, Ta, Mo or W, the gap in r²SCAN is typically 0 to 15% below the measured edge of absorption, by our tests."], "caution": "Some of these results are doubtful; see the notes after them.", "values": {"spontaneous_polarisation_μC_per_cm2": null, "switching_barrier_upper_bound_meV_per_atom": 223, "polar_well_depth_upper_bound_meV_per_atom": 138, "ideal_switching_field_upper_bound_MV_per_cm": 272, "polarisation_by_this_route_μC_per_cm2": 48.6, "its_components_along_the_axes_μC_per_cm2": {"a": 2.8, "b": 44.4, "c": -12.2}, "quanta_between_branches_μC_per_cm2": {"a": 39.0, "b": 50.6, "c": 53.2}, "shifts_along_the_polarisation_Å": {"Ta1": 0.3, "Ta2": 0.35, "Se1": 0.52, "Se2": -0.1, "O1": -0.5, "O2": 0.36, "O3": -0.48, "O4": 0.21, "O5": 0.27, "O6": 0.17, "O7": -1.23, "O8": 0.29, "O9": 0.91, "O10": 0.0}, "reference_band_gap_eV": 0.55, "reference_energy_above_the_crystal_meV_per_atom": 138, "reference_structure": {"space_group": "P-1", "cell": {"a": 5.256, "b": 6.254, "c": 6.847, "alpha": 110.94, "beta": 107.64, "gamma": 94.96}, "sites": [["Ta", "1a", 0, 0, 0], ["Ta", "1h", 0.5, 0.5, 0.5], ["Se", "2i", 0.1187, 0.4443, 0.82], ["O", "2i", 0.1137, 0.1666, 0.8314], ["O", "2i", 0.1668, 0.6295, 0.4115], ["O", "2i", 0.208, 0.7547, 0.9129], ["O", "2i", 0.3107, 0.1991, 0.2676], ["O", "2i", 0.3759, 0.412, 0.719]]}}, "structure": {"cell": {"a": 5.283, "b": 6.853, "c": 7.199, "alpha": 104.32, "beta": 111.78, "gamma": 104.52}, "sites": [["Ta", "1a", 0, 0, 0], ["Ta", "1a", 0.4033, 0.5065, 0.5097], ["Se", "1a", 0.4036, 0.1203, 0.7352], ["Se", "1a", 0.5758, 0.8408, 0.2468], ["O", "1a", 0.1109, 0.5727, 0.5155], ["O", "1a", 0.2239, 0.1607, 0.8874], ["O", "1a", 0.229, 0.2152, 0.2868], ["O", "1a", 0.272, 0.833, 0.0527], ["O", "1a", 0.5104, 0.3721, 0.7348], ["O", "1a", 0.4649, 0.6073, 0.276], ["O", "1a", 0.7304, 0.053, 0.4652], ["O", "1a", 0.7217, 0.1501, 0.9455], ["O", "1a", 0.7427, 0.7656, 0.7288], ["O", "1a", 0.789, 0.8129, 0.1313]], "relaxed_in": "r²SCAN", "starting_structure": "a calculated one from the Alexandria database"}, "ground_state": {"method": "r²SCAN", "program": "dft", "energy_above_hull_meV_per_atom": 88, "magnetic_order": "none"}, "notes_on_the_results": {"notes": ["Those differ slightly, which adds to the error of any difference between the runs, and can by itself fail a check.", "The polarisation is given as this route's and not as the crystal's, since the route breaks covalent bonds of O and Se, and so doesn't show that a field could reverse the crystal.", "The path has a hump, 48% of the way from the crystal to the reference. It may be far smaller or absent on a better path, and another route could be easier. Without the hump, the barrier would be the reference's own height.", "The path has a gap at every point that was calculated.", "A far one, in space group P-1, lies 341 meV per atom above the crystal. It gives no polarisation, since on the way to it the gap closes, or falls under 0.15 eV, in r²SCAN (whose gaps are usually too narrow)."]}, "run_times": {"this_property": ["r²SCAN relaxation, 4 runs (14 atoms): from 9 s (96 k-points, 2 steps) to 33 s (48 k-points, 26 steps) on 16 vCPUs (AMD EPYC), summing to 71 s.", "r²SCAN single point, 2 runs (14 atoms): 10 s (200 k-points) and 13 s (210 k-points) on 16 vCPUs (AMD EPYC).", "r²SCAN single point with band energies, 6 runs (14 atoms): from 8 s (128 k-points, bands at 30 k-points) to 17 s (128 k-points, bands at 366 k-points) on 16 vCPUs (AMD EPYC), summing to 63 s.", "r²SCAN single point with Berry-phase polarisation, 17 runs (14 atoms, 252 k-points): 13 to 24 s each on 16 vCPUs (AMD EPYC), summing to 5.5 min.", "The learned potential PET-OMat, screening of polarisation-switching paths (14 atoms, 2 paths): 22 s on 4 vCPUs (AMD EPYC).", "r²SCAN single point with Berry-phase polarisation, 3 runs (14 atoms, 252 k-points): 50 s to 1.7 min each on 16 vCPUs (AMD EPYC), summing to 3.7 min.", "r²SCAN single point with Berry-phase polarisation, stopped by an error, 2 runs (14 atoms, 252 k-points): 64 to 71 s each on 16 vCPUs (AMD EPYC).", "Together these used 3.8 vCPU-hours."]}}